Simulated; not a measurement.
{"formula": "Y2ZrS5", "space_group": "Pnma", "property": "band gap under pressure", "method": {"name": "r²SCAN, from cells of slightly less and more volume with the shape and atoms relaxed, at 0 K", "program": "dft", "known_error": "In our tests of r²SCAN on nine mostly stiff crystals without moments, the gap's dE/d ln V was on average 1.0 eV from the measured one and its dE/dP 7 meV per GPa, though a soft crystal's error per GPa can be many times that."}, "notes": ["The remaining notes are on the crystal's structure and ground state.", "The gap in r²SCAN is typically 20 to 30% too narrow, by our tests."], "structure": {"cell": {"a": 11.599, "b": 7.752, "c": 7.267}, "sites": [["Y", "8d", 0.1791, 0.0026, 0.0201], ["Zr", "4c", 0.494, 0.25, 0.0774], ["S", "4c", 0.208, 0.25, 0.3084], ["S", "4c", 0.3186, 0.25, 0.8305], ["S", "4c", 0.497, 0.25, 0.4487], ["S", "8d", 0.0949, 0.0366, 0.6597]], "relaxed_in": "r²SCAN", "starting_structure": "a calculated one from the Materials Project"}, "values": {"gap_slope_with_pressure_meV_per_GPa": -15.3, "gap_slope_with_log_volume_eV": 1.37, "least_direct_gap_slope_with_log_volume_eV": 1.37, "hydrostatic_bulk_modulus_GPa": 89.3}, "ground_state": {"method": "r²SCAN", "program": "dft", "energy_above_hull_meV_per_atom": 0, "band_gap_eV": 1.57, "magnetic_order": "none"}, "notes_on_the_results": {"notes": ["With 2% less and more volume (steps of 0.02 in ln V), and the shape and atoms relaxed, the pressure changes by +1.86 and −1.71 GPa, which is a bulk modulus of 89.3 GPa. Each 1% of volume changes a by 0.40%, b by 0.25% and c by 0.35%.", "The r²SCAN gap changes by −28 meV when squeezed and by +27 meV when stretched, so dE/d ln V is 1.37 eV and dE/dP is −15.3 meV per GPa.", "The gap stays direct, so the least direct gap has nearly the same slope."]}, "run_times": {"this_property": ["r²SCAN relaxation in a fixed cell, 6 runs (32 atoms, 72 k-points): from 22 s (2 steps) to 50 s (5 steps) on 16 vCPUs (AMD EPYC), summing to 3.5 min.", "r²SCAN single point with band energies, 3 runs (32 atoms, 18 k-points, bands at 33 k-points): 16 to 19 s each on 16 vCPUs (AMD EPYC), summing to 53 s.", "Together these used 70 vCPU-minutes."]}}